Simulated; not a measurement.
{"formula": "CsYCdSe3", "space_group": "Cmcm", "property": "spin–orbit splittings at the band edges", "method": {"name": "r²SCAN with spin–orbit coupling", "program": "dft", "known_error": "In our tests on 11 semiconductors with no atom heavier than tellurium, r²SCAN's split-off energies were typically 5% under the measured ones (in Carrier and Wei, arXiv:cond-mat/0403409), while its gaps are usually too narrow, and its spin splittings have had only one test against measurement (Sakano et al., arXiv:1205.3005)."}, "notes": ["The bands, and so the gap, were made self-consistent with spin–orbit coupling, with no atom moved.", "The crystal has an inversion, which with time reversal keeps every level twofold, so no band's spins are split.", "Coordinates of k are in the reciprocal axes of the conventional cell.", "The remaining notes are on the crystal's structure and ground state.", "The gap in r²SCAN+rVV10 is typically 20 to 30% too narrow, by our tests."], "caution": "Some of these results are doubtful; see the notes after them.", "structure": {"cell": {"a": 4.247, "b": 15.82, "c": 11.094}, "sites": [["Cs", "4c", 0, 0.2571, 0.25], ["Y", "4a", 0, 0, 0], ["Cd", "4c", 0, 0.5431, 0.25], ["Se", "4c", 0, 0.9407, 0.25], ["Se", "8f", 0, 0.379, 0.5444]], "relaxed_in": "r²SCAN+rVV10", "starting_structure": "a measured one from the Crystallography Open Database"}, "values": {"r²SCAN_gap_without_the_coupling_eV": 2.7, "r²SCAN_gap_with_the_coupling_eV": 2.59, "valence_top_at": "Γ", "conduction_bottom_at": "zone-boundary point k = (0, 1, 0)", "valence_spin_splitting_meV": 0, "valence_spin_splitting_coefficient_α_eV_Å": 0, "conduction_spin_splitting_meV": 0, "conduction_spin_splitting_coefficient_α_eV_Å": 0}, "measured": ["The measured band gap is 2.54 eV, for light along the 11.1 Å axis, at an unstated temperature, by optical absorption, on a single crystal, taken here to be of the form with space group Cmcm (Mitchell et al., Inorganic Chemistry, 2003).", "A measured gap includes the effects of vibrations and of spin–orbit coupling, which usually narrow it, and an optical one is lower again by the exciton's binding. Where the gap is indirect, a value that isn't said to be direct or indirect may be the lowest direct gap."], "ground_state": {"method": "r²SCAN+rVV10", "program": "dft", "energy_above_hull_meV_per_atom": 0, "magnetic_order": "none"}, "notes_on_the_results": {"notes": ["Without the coupling, the valence edge at Γ has three levels within 114 meV. With it, the second pair of levels there lies 78 meV lower than the first, and the third 358 meV lower. The closest fit to one threefold level has a split-off energy of 309 meV. That doesn't count as a value, since without the coupling another level lies only 207 meV beyond them, and may be among those pairs.", "Without the coupling, the conduction edge isn't a threefold level that lies clear of the other bands, so it gets no split-off energy."]}, "run_times": {"this_property": ["r²SCAN single point, 2 runs (12 atoms): 15 s (24 k-points) and 19 s (120 k-points) on 4 vCPUs (AMD EPYC).", "r²SCAN single point with band energies (12 atoms, 24 k-points, bands at 49 k-points): 9 s on 16 vCPUs (Intel Xeon).", "r²SCAN single point with band energies (12 atoms, 24 k-points, bands at 8 k-points): 12 s on 4 vCPUs (AMD EPYC).", "r²SCAN+SOC single point with band energies (12 atoms, 24 k-points, with a search for the band edges over many further k-points): 26 s on 16 vCPUs (AMD EPYC).", "Together these used 12 vCPU-minutes."]}}